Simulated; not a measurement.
{"formula": "Mo2N", "space_group": "Pbcn", "property": "surface energy and work function", "of": {"face": "(0 0 1)", "termination": "Mo, with N at 0.78 Å beneath it as cut"}, "method": {"name": "r²SCAN on a slab", "program": "dft", "known_error": "In our r²SCAN tests, work functions were 0.2 eV too low on average and up to 0.7 (37 faces of 16 crystals), and five elements' mean surface energies within 21% of measurement; compounds' are untested."}, "notes": ["The surface stress is rough: in our test on one face of a metal, it went from 0.8 to 1.9 N/m with the mesh and the thickness.", "The cut breaks 55.1 Mo–Mo (2.86 to 3.11 Å) and 13.8 Mo–N (2.13 Å) bonds per nm², for the two new faces together.", "The slab is bare and stoichiometric. A learned potential (PET-OMat) chose its cut and starting positions, from which r²SCAN relaxed it. A reconstruction may have been missed, and no other thickness was tried."], "caution": "The crystal's structure or ground state is in some doubt; see the notes after the results.", "structure": {"cell": {"a": 4.871, "b": 5.965, "c": 5.027}, "sites": [["Mo", "8d", 0.2459, 0.1358, 0.0951], ["N", "4c", 0, 0.3819, 0.25]], "relaxed_in": "r²SCAN", "starting_structure": "a calculated one from the Alexandria database", "slab": {"atoms": 36, "thickness_A": 15.1, "surface_cell": {"a": 4.87, "b": 5.96, "gamma": 90.0}}}, "values": {"surface_energy_J_per_m2": 2.59, "work_function_eV": 3.53, "tensile_surface_stress_averaged_over_directions_N_per_m": 3.5, "outer_atoms_move_out_from_slab_middle_A": {"Mo": -0.27}}, "measured": ["Measured on Mo2N (phase not stated): work function 5.33 eV."], "ground_state": {"method": "r²SCAN", "program": "dft", "energy_above_hull_meV_per_atom": 45, "magnetic_order": "none"}, "notes_on_the_results": {"notes": ["The remaining notes are on the crystal's structure and ground state.", "Another structure of this formula, one built by analogy with a form of Tc₂N, in space group P6_3/mmc, lies 26 meV per atom below the crystal."]}, "run_times": {"this_property": ["The learned potential PET-OMat, first guess at the structure, which DFT may not use (12 atoms): 12 s on 4 vCPUs (AMD EPYC).", "The learned potential PET-OMat, screening and relaxations of candidate slabs, 4 runs (at most 112 atoms): from 44 s (1 face) to 4.4 min (14 faces) on 16 vCPUs (AMD EPYC), summing to 7.0 min.", "r²SCAN relaxation in a fixed cell, 4 runs (cell with vacuum): from 27 s (24 atoms, 64 k-points, 6 steps) to 59 s (36 atoms, 56 k-points, 6 steps) on 16 vCPUs (AMD EPYC), summing to 3.2 min.", "r²SCAN single point, 7 runs: from 13 s (12 atoms, 1,540 k-points) to 62 s (36 atoms, 110 k-points, cell with vacuum) on 16 vCPUs, summing to 4.5 min.", "Together these used 3.9 vCPU-hours.", "These runs were for 4 cuts of its faces together."]}}